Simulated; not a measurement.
{"material": "amorphous SiO₂/largely crystalline HfO₂ with an oxide layer of 50% In and 50% Th", "family": "dipole layers between amorphous silica and largely crystalline hafnia", "design": {"dopant": "Th", "codopant": "In", "share": 50}, "added_cations_1e14_per_cm2": {"In": 3.63, "Th": 3.63}, "method": "Learned potentials made this structure. NEP89 quenched the two films, and PET-MAD relaxed them, and then, with every mass set to 25 u, melted the middle of the stack at 5000 K, held it at 3200 K for 4.5 ps, cooled it to 1400 K in 9 ps and then to 100 K, and relaxed it. r²SCAN at 500 eV (PAW, Γ point, dipole correction) then relaxed it for up to 12 steps, towards 0.12 eV/Å. Atoms tagged 0 stayed where the potentials put them, and those tagged 2 moved as one body. The undoped stacks' and crystalline oxides' values were calculated beforehand in the DFT code, with the same PAW files. A threshold shift is the vacuum step of a blank, which is the same stack with a layer of HfO₂, less this stack's.", "check_against_measurements": "This method missed its check: for six elements, differences between mean shifts were 0.32 V off, where 0.25 was allowed and predicting no change gives 0.44. That supports a large change's direction, and not its size. The other quantities are unchecked. No measured shift was compared for In. No measured shift was compared for Th.", "limits": "There is no silicon channel, gate metal or fixed charge, and the layer was put at the interface by hand. The potentials have no explicit long-range electrostatics. PET-MAD's energies favour large dipoles more than r²SCAN's do, so it probably exaggerates differences between layers. The slab's free faces can set its gap. The melt's height is fixed by an assumed volume for each oxide, which the added thickness mostly repeats.", "note": "This is one small glass. Its step scatters from glass to glass by 0.6 to 1.2 V, depending on the layer, so only the mean of many is a prediction. A state's shares are as the DFT code divides it among the atoms, and another division would give other shares.", "zero_of_the_shifts": "The blank only adds HfO₂ to HfO₂, which should shift nothing, yet its vacuum step lies 0.26 ± 0.05 V from that of the stack with no layer, for an unknown cause. So the zero of these shifts is unsure by about that much, and those from the blank were mostly more negative than the measured ones. This layer's mean shift is negative from the blank and positive from the stack with no layer, so the calculation doesn't show which way it moves a threshold.", "threshold_shift_of_all_cells_V": {"mean": -0.2, "standard_error": 0.065, "cells": 126, "mean_from_the_stack_with_no_layer": 0.063}, "r2SCAN": {"vacuum_step_hafnia_less_silica_eV": -1.044, "slab_gap_eV": 3.506, "highest_filled_state_shares": {"O": 0.95, "Si": 0.01, "Hf": 0.03, "Th": 0.0, "In": 0.0}, "lowest_empty_state_shares": {"O": 0.55, "Si": 0.05, "Hf": 0.06, "Th": 0.1, "In": 0.25}, "threshold_shift_V": -0.785, "largest_force_left_eV_per_angstrom": 0.077, "dopants": {"In": {"effective_coordination_number": 4.86, "oxygen_bond_angstrom": 2.144, "share_of_its_oxygens_on_Si": 0.59, "share_of_its_oxygens_on_Hf": 0.53}, "Th": {"effective_coordination_number": 5.9, "oxygen_bond_angstrom": 2.354, "share_of_its_oxygens_on_Si": 0.65, "share_of_its_oxygens_on_Hf": 0.48}}, "Si_O_Si_bridges": 36, "oxygens_on_one_Si": 24, "O_O_bonds": 0}, "structure_from_the_learned_potentials": {"cell_angstrom": [10.5, 10.5, 29.0], "elements": "O O Si O O Si O O O O Si Si O Si O O Si Si Si O Si O O O Si Si O O O O Si Si O O O O Si O O O O O Si O Si Si O Si O O O O Si O O O O O O O O Si O Si Si Si O O Si O O O O O Hf O O O O O O Hf Hf Hf Hf O Hf Hf O O O O O O O Hf O Hf O O O O O O Hf O Hf Hf O O Hf O Hf O O O O O Hf Hf Hf O O Hf O O O Hf O O O Hf Hf O O Hf O O O O Hf Hf O O Th O O Th O O O O O O Th O O Th In O O O In In In O", "tags": "1001110011011110011100101001010001101000000101000011000101100111111101012112212121111221111122222121122112221122212211111111222211122122121122221111111111111111111111", "positions_angstrom": [[8.918, 0.511, 13.981], [4.109, 6.675, 7.23], [1.584, 4.051, 7.754], [2.981, 4.738, 14.601], [9.535, 6.529, 16.385], [1.9, 4.009, 10.85], [2.352, 7.379, 5.477], [8.678, 5.124, 7.371], [1.956, 0.172, 9.305], [8.264, 3.814, 9.348], [1.629, 8.667, 6.198], [3.24, 6.326, 14.386], [10.338, 4.169, 15.601], [2.097, 9.007, 9.31], [7.092, 0.076, 12.106], [1.655, 8.47, 7.824], [7.398, 9.168, 8.287], [9.055, 5.042, 16.132], [8.718, 0.027, 12.486], [8.923, 4.559, 17.756], [3.836, 0.393, 6.056], [2.869, 3.189, 7.286], [3.909, 7.252, 15.527], [0.127, 3.354, 7.59], [5.719, 0.531, 12.973], [7.943, 5.652, 6.007], [7.91, 9.407, 5.187], [7.096, 7.478, 13.175], [6.96, 10.434, 7.367], [1.61, 8.364, 10.678], [5.672, 6.67, 7.65], [6.789, 10.482, 5.746], [5.194, 10.15, 5.506], [3.81, 9.201, 9.496], [4.879, 9.657, 12.5], [5.534, 3.272, 6.412], [8.68, 7.775, 13.514], [0.074, 8.82, 5.71], [6.182, 8.06, 8.346], [6.534, 6.389, 6.319], [7.602, 4.289, 5.134], [2.514, 9.981, 5.804], [3.943, 3.288, 6.056], [4.391, 1.345, 10.035], [9.007, 8.393, 5.913], [5.121, 0.889, 17.464], [3.984, 0.674, 7.661], [2.973, 6.073, 6.224], [8.116, 2.613, 7.037], [3.692, 1.853, 5.302], [0.907, 2.724, 10.939], [1.79, 4.469, 9.302], [9.042, 3.619, 7.885], [3.614, 4.779, 5.402], [7.008, 1.477, 5.101], [7.16, 5.733, 10.942], [8.846, 6.849, 5.36], [3.443, 3.57, 11.125], [3.797, 6.938, 12.973], [8.65, 8.45, 7.511], [5.913, 5.393, 8.618], [3.584, 0.33, 9.149], [9.605, 1.012, 11.577], [0.02, 2.227, 12.206], [4.697, 2.598, 11.016], [6.849, 4.609, 9.777], [1.505, 5.132, 11.915], [5.956, 3.412, 10.414], [7.038, 2.917, 5.871], [7.601, 9.388, 9.848], [1.665, 5.462, 6.976], [3.241, 9.973, 14.813], [0.406, 6.075, 23.892], [10.34, 0.26, 16.412], [2.552, 4.44, 19.797], [8.046, 7.816, 21.883], [5.326, 0.821, 22.078], [3.44, 4.625, 18.075], [8.09, 2.564, 23.838], [1.644, 9.089, 16.914], [0.4, 2.575, 23.897], [3.733, 8.975, 16.528], [3.042, 7.831, 19.771], [0.146, 6.057, 18.362], [5.243, 5.673, 18.208], [0.399, 9.577, 23.899], [6.798, 4.315, 23.465], [8.138, 7.911, 19.743], [6.126, 1.295, 18.645], [1.407, 6.552, 16.99], [1.635, 9.305, 19.634], [7.02, 6.514, 18.826], [8.046, 4.313, 21.88], [8.09, 9.561, 23.844], [5.325, 4.32, 22.075], [1.548, 7.826, 23.47], [0.075, 0.823, 22.081], [0.12, 9.835, 18.432], [2.796, 7.832, 21.883], [3.415, 2.564, 20.153], [9.421, 6.331, 13.327], [8.046, 0.812, 21.885], [5.325, 7.824, 22.077], [0.816, 4.093, 18.804], [2.771, 0.655, 19.763], [0.073, 7.825, 22.083], [4.21, 2.571, 22.364], [6.796, 7.816, 23.468], [4.188, 7.638, 18.128], [8.014, 2.264, 16.195], [1.546, 0.825, 23.473], [8.095, 6.06, 23.838], [9.461, 2.57, 22.367], [8.735, 2.599, 19.967], [5.649, 2.569, 23.892], [2.841, 9.577, 23.843], [6.091, 4.164, 19.236], [0.954, 1.167, 18.966], [7.924, 4.435, 19.68], [0.5, 7.853, 15.708], [6.459, 3.249, 15.338], [4.918, 2.13, 16.412], [9.716, 8.002, 18.362], [7.655, 0.626, 19.769], [2.797, 4.323, 21.879], [2.846, 6.076, 23.833], [2.844, 2.578, 23.841], [9.463, 6.069, 22.366], [6.232, 0.894, 14.441], [8.975, 8.895, 12.301], [4.082, 5.987, 20.218], [9.459, 9.572, 22.37], [6.795, 0.816, 23.47], [6.826, 9.335, 19.701], [5.653, 6.069, 23.889], [4.213, 6.072, 22.361], [9.224, 6.019, 20.209], [0.075, 4.32, 22.081], [1.561, 6.375, 19.772], [4.015, 9.596, 20.329], [1.551, 4.323, 23.468], [4.209, 9.573, 22.368], [5.648, 9.568, 23.896], [2.796, 0.83, 21.886], [2.509, 8.754, 12.75], [1.054, 1.808, 13.372], [1.774, 2.3, 16.306], [6.367, 8.28, 11.31], [7.795, 4.868, 15.203], [1.609, 6.823, 14.266], [8.941, 8.458, 14.956], [6.414, 3.678, 13.445], [9.353, 9.686, 20.266], [9.644, 3.526, 12.76], [7.959, 0.022, 15.865], [3.631, 0.369, 17.916], [5.422, 4.694, 16.416], [10.27, 2.461, 17.467], [0.679, 4.789, 13.734], [5.608, 10.002, 16.695], [8.782, 0.437, 18.144], [0.87, 9.222, 14.093], [3.373, 3.607, 16.311], [7.92, 4.86, 12.849], [1.439, 0.622, 15.029], [4.936, 1.81, 12.4]]}, "structure_after_r2SCAN": {"cell_angstrom": [10.5, 10.5, 29.0], "elements": "O O Si O O Si O O O O Si Si O Si O O Si Si Si O Si O O O Si Si O O O O Si Si O O O O Si O O O O O Si O Si Si O Si O O O O Si O O O O O O O O Si O Si Si Si O O Si O O O O O Hf O O O O O O Hf Hf Hf Hf O Hf Hf O O O O O O O Hf O Hf O O O O O O Hf O Hf Hf O O Hf O Hf O O O O O Hf Hf Hf O O Hf O O O Hf O O O Hf Hf O O Hf O O O O Hf Hf O O Th O O Th O O O O O O Th O O Th In O O O In In In O", "tags": "1001110011011110011100101001010001101000000101000011000101100111111101012112212121111221111122222121122112221122212211111111222211122122121122221111111111111111111111", "positions_angstrom": [[8.862, 0.565, 13.895], [4.109, 6.675, 7.23], [1.584, 4.051, 7.754], [2.939, 4.781, 14.482], [9.45, 6.591, 16.283], [1.86, 4.041, 10.828], [2.352, 7.379, 5.477], [8.678, 5.124, 7.371], [1.883, 0.222, 9.219], [8.248, 3.809, 9.34], [1.629, 8.667, 6.198], [3.198, 6.366, 14.235], [10.245, 4.228, 15.518], [2.028, 9.062, 9.301], [7.029, 0.184, 12.012], [1.655, 8.47, 7.824], [7.398, 9.168, 8.287], [8.967, 5.107, 16.05], [8.643, 0.084, 12.404], [8.826, 4.614, 17.66], [3.836, 0.393, 6.056], [2.869, 3.189, 7.286], [3.832, 7.348, 15.356], [0.127, 3.354, 7.59], [5.67, 0.57, 12.914], [7.943, 5.652, 6.007], [7.91, 9.407, 5.187], [7.023, 7.485, 13.169], [6.96, 10.434, 7.367], [1.499, 8.446, 10.656], [5.672, 6.67, 7.65], [6.789, 10.482, 5.746], [5.194, 10.15, 5.506], [3.737, 9.272, 9.547], [4.861, 9.681, 12.472], [5.534, 3.272, 6.412], [8.602, 7.814, 13.472], [0.074, 8.82, 5.71], [6.182, 8.06, 8.346], [6.534, 6.389, 6.319], [7.602, 4.289, 5.134], [2.514, 9.981, 5.804], [3.943, 3.288, 6.056], [4.27, 1.446, 10.013], [9.007, 8.393, 5.913], [5.016, 0.935, 17.375], [3.984, 0.674, 7.661], [2.973, 6.073, 6.224], [8.116, 2.613, 7.037], [3.692, 1.853, 5.302], [0.879, 2.744, 10.875], [1.802, 4.497, 9.281], [9.042, 3.619, 7.885], [3.614, 4.779, 5.402], [7.008, 1.477, 5.101], [7.16, 5.748, 10.917], [8.846, 6.849, 5.36], [3.407, 3.659, 11.156], [3.754, 6.961, 12.815], [8.65, 8.45, 7.511], [5.913, 5.393, 8.618], [3.513, 0.387, 9.14], [9.577, 1.025, 11.493], [-0.037, 2.264, 12.129], [4.639, 2.665, 11.016], [6.843, 4.61, 9.772], [1.403, 5.167, 11.857], [5.924, 3.433, 10.408], [7.038, 2.917, 5.871], [7.599, 9.406, 9.837], [1.665, 5.462, 6.976], [3.161, 10.064, 14.72], [0.275, 6.119, 23.797], [10.258, 0.336, 16.336], [2.455, 4.482, 19.694], [7.915, 7.861, 21.788], [5.195, 0.865, 21.983], [3.353, 4.657, 17.981], [7.96, 2.609, 23.743], [1.554, 9.11, 16.794], [0.27, 2.62, 23.802], [3.642, 9.03, 16.423], [2.958, 7.878, 19.671], [0.066, 6.114, 18.271], [5.15, 5.723, 18.119], [0.268, 9.622, 23.803], [6.667, 4.36, 23.37], [8.038, 7.95, 19.649], [6.02, 1.336, 18.557], [1.33, 6.556, 16.879], [1.546, 9.336, 19.506], [6.928, 6.568, 18.71], [7.915, 4.358, 21.785], [7.96, 9.606, 23.748], [5.194, 4.365, 21.98], [1.417, 7.871, 23.374], [-0.055, 0.867, 21.986], [0.026, 9.865, 18.329], [2.665, 7.876, 21.787], [3.313, 2.605, 20.06], [9.373, 6.392, 13.285], [7.915, 0.857, 21.79], [5.194, 7.868, 21.982], [0.717, 4.143, 18.718], [2.658, 0.702, 19.666], [-0.057, 7.87, 21.987], [4.079, 2.616, 22.269], [6.666, 7.861, 23.373], [4.076, 7.681, 18.005], [7.939, 2.31, 16.11], [1.415, 0.87, 23.377], [7.964, 6.105, 23.743], [9.33, 2.614, 22.272], [8.63, 2.646, 19.86], [5.518, 2.613, 23.797], [2.711, 9.622, 23.748], [5.994, 4.218, 19.147], [0.84, 1.198, 18.888], [7.823, 4.483, 19.588], [0.451, 7.859, 15.582], [6.387, 3.302, 15.271], [4.839, 2.175, 16.317], [9.614, 8.039, 18.274], [7.557, 0.664, 19.672], [2.666, 4.368, 21.784], [2.716, 6.12, 23.738], [2.713, 2.623, 23.746], [9.332, 6.114, 22.271], [6.184, 0.901, 14.385], [8.831, 8.933, 12.244], [3.983, 6.035, 20.116], [9.328, 9.617, 22.274], [6.664, 0.86, 23.374], [6.732, 9.379, 19.599], [5.522, 6.114, 23.794], [4.083, 6.117, 22.266], [9.116, 6.071, 20.126], [-0.056, 4.365, 21.986], [1.471, 6.427, 19.662], [3.907, 9.644, 20.23], [1.42, 4.368, 23.372], [4.078, 9.617, 22.273], [5.517, 9.613, 23.801], [2.666, 0.874, 21.791], [2.488, 8.837, 12.702], [0.997, 1.881, 13.306], [1.68, 2.36, 16.228], [6.336, 8.291, 11.276], [7.709, 4.931, 15.12], [1.57, 6.863, 14.144], [8.88, 8.526, 14.893], [6.352, 3.698, 13.377], [9.246, 9.731, 20.171], [9.574, 3.556, 12.665], [7.879, 0.064, 15.79], [3.52, 0.43, 17.816], [5.34, 4.757, 16.328], [10.185, 2.516, 17.395], [0.624, 4.806, 13.68], [5.508, 10.046, 16.617], [8.681, 0.478, 18.045], [0.798, 9.265, 14.0], [3.289, 3.651, 16.206], [7.874, 4.887, 12.805], [1.332, 0.669, 14.951], [4.845, 1.834, 12.379]]}, "run_times": ["melt and quench of 2 cells with the learned potential PET-MAD, 64 runs (166 atoms): 2,127 to 7,478 s each on 4 vCPUs (AMD EPYC, Intel Xeon).", "r²SCAN relaxation, 128 runs (166 atoms): 109 to 1,569 s each on 16 vCPUs (AMD EPYC, Intel Xeon).", "HSE06 single point, 4 runs (166 atoms): 486 to 1,029 s each on 16 vCPUs (AMD EPYC, Intel Xeon)."]}